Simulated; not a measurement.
{"formula": "Sc3Mg5", "space_group": "Cmmm", "property": "relaxed structure and formation energy", "method": {"name": "r²SCAN", "program": "dft", "known_error": "On alloys and other crystals with few anions or none in our tests, it missed measured formation enthalpies by 0.05 eV per atom and volumes by 1.5% on average. Its competing phases and elements may have used any of our builds. Put on one zero, their energies agreed within 0.13 meV per atom in nine of ten, but about one magnetic run in fifty ended in another state."}, "notes": ["A learned potential took the relaxation's first steps, and DFT finished it. No distortion of lower symmetry was looked for, except any that an order of spins or orbitals brings, so the crystal may be unstable against one.", "The hull is built from a list of measured and predicted phases of these elements, in the same method. Most of those were relaxed by a learned potential and then loosely by DFT, which in a few left the potential's cell as it was.", "In our tests the cohesive energies of 22 transition metals missed by 0.4 eV per atom on average, and a compound carries its elements' errors in proportion.", "The states at the Fermi level are averaged over about 0.1 eV.", "A label such as Sc1 counts that element's sites, in the structure's order.", "The formation energy is relative to hcp Sc (ferromagnetic in r²SCAN, unlike the real metal; the moments lower that metal by about 40 meV per Sc atom) and hcp Mg.", "Our list of phases has no other structure of this formula, so none was compared."], "caution": "Some of these results are doubtful; see the notes after them.", "structure": {"cell": {"a": 7.307, "b": 10.072, "c": 5.005}, "sites": [["Sc", "2a", 0, 0, 0], ["Sc", "4j", 0, 0.2543, 0.5], ["Mg", "2b", 0.5, 0, 0], ["Mg", "4e", 0.25, 0.25, 0], ["Mg", "4h", 0.2481, 0, 0.5]], "relaxed_in": "r²SCAN", "before_relaxation": {"source": "a calculated one from the Alexandria database", "space_group": "Cmmm", "cell": {"a": 7.368, "b": 10.045, "c": 4.982}, "sites": [["Sc", "2a", 0, 0, 0], ["Sc", "4j", 0, 0.254, 0.5], ["Mg", "2b", 0.5, 0, 0], ["Mg", "4e", 0.25, 0.25, 0], ["Mg", "4h", 0.2491, 0, 0.5]]}}, "values": {"formation_energy_eV_per_atom": -0.034, "energy_above_hull_meV_per_atom": 2, "cohesive_energy_eV_per_atom": 2.61, "band_gap_eV": 0.0, "states_at_fermi_level_per_eV_per_atom": 0.76, "unenhanced_sommerfeld_coefficient_mJ_per_K2_per_mol_of_atoms": 1.8, "density_g_per_cm3": 2.31, "volume_Å3_per_atom": 23.02, "magnetic_order": "ferromagnetic", "kind_of_order_is_decided_in_this_method": false, "net_moment_μB_per_formula_unit": 0.13, "dimensions_of_bonding": 3, "is_polar": false, "nearest_neighbours_Å": {"Sc–Mg": 3.08, "Mg–Mg": 3.11}, "neighbours": {"Sc1": "10 Mg (4 at 3.09, 4 at 3.11 and 2 at 3.65 Å) and 4 Sc at 3.58 Å", "Sc2": "10 Mg (8 at 3.08 to 3.14 and 2 at 3.52 Å) and 4 Sc (2 at 3.58 and 2 at 3.65 Å)", "Mg1": "8 Mg at 3.11 Å and 6 Sc (4 at 3.52 and 2 at 3.65 Å)", "Mg2": "6 Sc (4 at 3.10 and 2 at 3.11 Å) and 8 Mg (2 at 3.11, 4 at 3.55 and 2 at 3.65 Å)", "Mg3": "6 Sc (2 at 3.08, 2 at 3.09 and 2 at 3.14 Å) and 8 Mg (2 at 3.11 and 6 at 3.55 to 3.68 Å)"}, "lowest_mixture_of_other_formulas": [{"formula": "ScMg", "space_group": "Pm-3m", "share_of_atoms": 0.5, "formation_energy_eV_per_atom": -0.039, "structure_is_from": "the Materials Project"}, {"formula": "ScMg3", "space_group": "P6_3/mmc", "share_of_atoms": 0.5, "formation_energy_eV_per_atom": -0.033, "structure_is_from": "the Materials Project"}], "energy_above_that_mixture_meV_per_atom": 2}, "notes_on_the_results": {"notes": ["The relaxed crystal is itself among the listed phases, one from Alexandria.", "The magnetic order is undecided, since the lowest states are too close to rank with confidence. DFT often gives a metal weak moments that the real one lacks, so this one's may not be real."]}, "run_times": {"relaxation_and_ground_state": ["The learned potential PET-MAD, first guess at the structure, which DFT may not use (8 atoms): 17 s on 4 vCPUs (AMD EPYC).", "r²SCAN single point, 8 runs (8 atoms): from 8 s (192 k-points, light settings) to 30 s (192 k-points, spin-polarised, light settings) on 4 vCPUs (Intel Xeon), summing to 2.6 min.", "r²SCAN single point, 4 runs (spin-polarised): from 8 s to 16 s (both of those: 16 atoms, 96 k-points, light settings) on 16 vCPUs, summing to 50 s.", "r²SCAN relaxation (8 atoms, 200 k-points, spin-polarised, 5 steps): 15 s on 16 vCPUs (AMD EPYC).", "r²SCAN single point with band energies (8 atoms, 490 k-points, bands at 222 k-points, spin-polarised): 21 s on 16 vCPUs (Intel Xeon).", "Together these used 35 vCPU-minutes."]}}